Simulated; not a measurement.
{"formula": "Na2CN2", "space_group": "C2/m", "property": "Seebeck coefficient against doping and temperature", "of": {"carriers": "holes"}, "method": {"name": "Boltzmann equation at a constant relaxation time, on HSE06's bands with spin–orbit coupling, as our own script fitted them to its levels and r²SCAN's", "program": "Our DFT code and BoltzTraP2 26.3.1", "known_error": "In our only tests with gaps over 1 eV in r²SCAN, on three oxides and TiCoSb, whose gaps reach 2.2 eV, it fell short of all 14 measured coefficients, typically by a third."}, "notes": ["BoltzTraP2 interpolated the bands from 458 k-points that symmetry leaves distinct, and misses further points near the edges by about 1 meV.", "Each mass is that of one parabolic band with as many holes and the same conductivity or Seebeck coefficient.", "The values without an axis are for grains of all orientations side by side. In so low a symmetry the axes are the conductivity's principal ones, which are found anew at each doping and temperature.", "While one sign of carrier conducts, the coefficient depends on how the relaxation time changes with energy, and not on its length. The second set of values has scattering in proportion to the density of states, which in doped crystals missed measurements by more, nearly always falling short, and sometimes had the wrong sign.", "Doping only moves the Fermi level in the static crystal's bands, which is crude at 10²¹ per cm³. Phonon drag and polarons are left out, and whether the crystal can be so doped or so heated isn't calculated.", "The remaining notes are on the crystal's structure and ground state.", "The gap in r²SCAN is typically 20 to 30% too narrow, by our tests."], "caution": "Some of these results are doubtful; see the notes after them.", "values": {"net_doping_per_cm3": [1e+18, 1e+19, 1e+20, 1e+21], "seebeck_coefficient_microvolt_per_K": {"300 K": [716, 520, 333, 189], "600 K": [852, 654, 456, 266], "900 K": [893, 695, 497, 300]}, "seebeck_coefficient_with_scattering_by_density_of_states_microvolt_per_K": {"300 K": [571, 374, 185, 63], "600 K": [740, 542, 348, 184], "900 K": [839, 641, 445, 262]}, "seebeck_coefficient_by_axis_microvolt_per_K": {"best conducting": {"300 K": [702, 505, 320, 211], "600 K": [872, 674, 476, 281], "900 K": [904, 706, 508, 309]}, "second": {"300 K": [726, 530, 346, 187], "600 K": [854, 655, 458, 270], "900 K": [899, 701, 502, 306]}, "third": {"300 K": [726, 529, 336, 161], "600 K": [811, 612, 415, 223], "900 K": [852, 654, 456, 259]}}, "conductivity_over_relaxation_time_1e18_per_ohm_m_s": {"300 K": [0.0085, 0.085, 0.83, 7.4], "600 K": [0.007, 0.07, 0.7, 6.8], "900 K": [0.0065, 0.065, 0.65, 6.4]}, "conductivity_over_relaxation_time_by_axis_1e18_per_ohm_m_s": {"best conducting": {"300 K": [0.01, 0.1, 0.99, 8.4], "600 K": [0.0085, 0.085, 0.85, 8.6], "900 K": [0.0085, 0.085, 0.85, 8.5]}, "second": {"300 K": [0.0087, 0.087, 0.86, 8.3], "600 K": [0.0081, 0.081, 0.81, 7.8], "900 K": [0.0077, 0.077, 0.77, 7.6]}, "third": {"300 K": [0.0065, 0.065, 0.64, 5.5], "600 K": [0.0044, 0.044, 0.43, 4.0], "900 K": [0.0033, 0.033, 0.33, 3.1]}}, "fermi_level_below_the_valence_band_top_eV": {"300 K": [-0.13, -0.07, -0.01, 0.06], "600 K": [-0.35, -0.24, -0.12, 0.01], "900 K": [-0.6, -0.42, -0.24, -0.05]}, "conductivity_mass_in_electron_masses": {"300 K": [3.3, 3.3, 3.4, 3.8], "600 K": [4.0, 4.0, 4.0, 4.1], "900 K": [4.3, 4.3, 4.3, 4.4]}, "seebeck_mass_in_electron_masses": {"300 K": [5.6, 5.7, 6.1, 8.7], "600 K": [8.0, 8.0, 8.1, 8.3], "900 K": [7.4, 7.4, 7.4, 7.3]}, "highest_power_factor_over_relaxation_time_1e10_W_per_m_K2_s": {"300 K": 26, "600 K": 48, "900 K": 58}, "doping_at_that_power_factor_per_cm3": {"300 K": 1e+21, "600 K": 1e+21, "900 K": 1e+21}, "seebeck_coefficient_at_that_power_factor_microvolt_per_K": {"300 K": 189, "600 K": 266, "900 K": 300}, "gap_of_these_bands_eV": 4.51}, "structure": {"cell": {"a": 5.016, "b": 4.953, "c": 5.439, "beta": 108.99}, "sites": [["Na", "4i", 0.3224, 0, 0.693], ["C", "2a", 0, 0, 0], ["N", "4i", 0.1625, 0, 0.2259]], "relaxed_in": "r²SCAN", "starting_structure": "a calculated one from the Materials Project"}, "ground_state": {"method": "r²SCAN", "program": "our DFT code", "energy_above_hull_meV_per_atom": 0, "magnetic_order": "none"}, "notes_on_the_results": {"notes": ["The bands are r²SCAN's, corrected by a fit to HSE06's own levels at 81 k-points. Near the edges the fit misses a point that is left out of it by about 1 meV, on average.", "The bands have a gap of 4.51 eV, against a gap of 3.75 eV in r²SCAN with spin–orbit coupling.", "Within 0.3 eV of their top, the valence bands have maxima at the zone-boundary point k = (0, 0, 0.5) (one valley) and at the zone-boundary point k = (0, 0, 0.5) (one valley, 0.16 eV lower). Here k is in the reciprocal axes of the conventional cell. Valleys with a barrier of under 15 meV between them count as one.", "The highest power factor is sought among the dopings of 10¹⁷ to 10²¹ per cm³ that give the coefficient the carriers' own sign, and leave the Fermi level within 0.5 eV of the gap. At 300, 600 and 900 K it is still rising at one of those limits.", "The remaining notes are on the crystal's structure and ground state.", "Only estimates put some other structures of this formula higher, so one may still be lower. They rest partly on a stored DFT result in ABINIT's r²SCAN, shifted by a fit to the scale of our DFT code's r²SCAN, and partly on a structure that a learned potential relaxed, and DFT didn't."]}, "run_times": {"this_property": ["Our DFT code, r²SCAN+SOC single point with band energies, 2 runs (5 atoms, 144 k-points): 9 s (bands at 168 k-points) and 13 s (bands at 257 k-points) on 16 vCPUs (AMD EPYC).", "Our DFT code, r²SCAN+SOC single point with band energies, 3 runs (5 atoms, 144 k-points): from 8 s (bands at 26 k-points) to 10 s (bands at 33 k-points) on 4 vCPUs, summing to 27 s.", "Gaussian-process model of a hybrid's correction to the bands, 3 runs: 1 s each on 4 vCPUs (AMD EPYC), summing to 3 s.", "Our DFT code, HSE06+SOC single point with band energies, 2 runs (5 atoms, 96 k-points, light settings): 23 s (bands at 28 k-points) and 28 s (bands at 20 k-points) on 16 vCPUs (Intel Xeon).", "BoltzTraP2, band interpolation and Boltzmann transport (5 atoms, 3 bands, 458 irreducible k-points): 9 s on 4 vCPUs (AMD EPYC).", "BoltzTraP2, band interpolation and search for valleys (5 atoms, 3 bands, 458 irreducible k-points): 7 s on 4 vCPUs (AMD EPYC).", "Together these used 23 vCPU-minutes."]}}